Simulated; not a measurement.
{"step": "Ir(CH2CHCH2)(CO)* → Ir(CH2CHCH2)* + CO*", "face": "Ir(211)", "about": "Part of a network of reactions for the thermal atomic layer deposition of Ir on itself. The slab was cut from the crystal at rev-vdW-DF2's lattice (a = 3.859 Å), and is 8.5 Å thick, with its lowest 50% of atoms held. It has (111) terraces three atoms wide, between (100) steps. In rev-vdW-DF2's tests of this slab with Cl, CO and an adatom, a finer k-mesh than the energies' moved an energy of adsorption by up to 0.008 eV (0.4%), a wider cell (where the site was the same) by 0.009 eV (0.5%), and more held layers by 0.02 eV (1.2%), where the percentages are of those energies' mean size.", "method": "Plane-wave PAW DFT in our DFT code. rev-vdW-DF2 made the structures and vibrations, from starts that learned potentials proposed, and r²SCAN+rVV10, optB88-vdW and RPBE are single points on those structures. optB88-vdW is close kin to rev-vdW-DF2, so their agreement shows little, and RPBE has no dispersion, so it binds large fragments too weakly. A star marks what is adsorbed. Each fragment is alone in its cell on a clean face, where a film that grows is crowded and rough. Energies are electronic, with no zero-point energy unless they say so. The slab is Ir72, with its lowest 36 atoms held, in a cell of 1.09 nm² by 25 Å, with a dipole correction. Its k-mesh is 2×2 shifted for structures and 3×3 shifted for energies, which are extrapolated from a Gaussian smearing of 0.2 eV. Each energy had a search for lower electronic states. rev-vdW-DF2's also tested for a magnet, and the other methods have spin only where it found one. Wavenumbers are with the slab held still, so by the reduced mass the stretch of a bond to one of its atoms is too low, by up to about half where that atom is much the lighter. Reactants and products are each at their lowest found, and apart, from runs that aren't among those timed here. Atoms count as bonded within 1.22 times the sum of their covalent radii plus 0.1 Å, and hollows of different stacking aren't told apart.", "search": "The learned potential PET-MAD began 18 scans and 40 guesses with the bonds half made, and refined the lowest, which it also tried at 24 other places. Another learned potential climbed from 32 copies of the lowest tops. DFT tried 3 of the lowest paths, and a lower one may exist. Moves between sites and conformers are taken to be faster than the step. One calculator jumped between all these structures, which is the likely cause of any warning on its trajectory's energy.", "known_errors": ["Against 15 barriers of small molecules on Ru, Rh, Ir and NiAl, derived from measurements (three are those of functionals that match molecular beams, one of them RPBE), the mean absolute error was 0.41 eV (46% of the mean size) in rev-vdW-DF2, 0.50 (55%) in r²SCAN+rVV10, 0.35 (39%) in optB88-vdW and 0.16 (18%) in RPBE. On average rev-vdW-DF2 put the 7 from the gas 0.56 eV (77%) too low, the 5 splittings on the surface 0.29 eV (31%) too low and the 3 recombinations 0.28 eV (22%) too high. In rev-vdW-DF2, 29 differences between them of over 0.2 eV (0.87 on average) were 58% off, and 86% had the right sign. So rev-vdW-DF2 missed our pass mark (0.2 eV and 25%, with differences under 50% off and 85% right in sign). RPBE met it. Trends between faces are barely tested. No measured case had a halogen, a precursor or a large ligand, or was on Mo or a silicide.", "In all 26 whole reactions that were checked against tabulated enthalpies (of metal halides, carbonyls and RuO₄), all four methods put the way from the gaseous precursor to the film too far uphill, by a mean 1.6 to 1.9 eV a molecule (47% to 57% of the mean size). Their spread doesn't show this error, and how it's shared among the steps is unknown.", "A random 162 steps were searched again on PET-MAD alone, about three times as hard and from another seed. In rev-vdW-DF2 its top was over 0.1 eV lower (about 14% of a typical barrier) in 24, and that much higher in 11. Only 10 of the lower ones were converged saddles that lead to the products, and those were at most 0.5 eV lower.", "As a test of the program alone, VASP made r²SCAN+rVV10 single points on the same structures for 1099 steps of smaller fragments without spin. Its barriers differed from our DFT code's by a mean 0.004 eV (0.6% of their mean size), and by at most 0.03."], "outcome": "The top is a saddle that was converged on DFT's forces, with a negative curvature along its mode. DFT relaxations from its two sides gave the structures before and after it. Those could stop at 0.05 eV/Å, so either may be a shelf and no true minimum.", "top_above_the_reactants_eV": {"rev-vdW-DF2": 0.61, "r²SCAN+rVV10": 0.63, "optB88-vdW": 0.61, "RPBE": 0.6, "range": "0.03 eV, 5% of their mean size (0.02 eV without RPBE)"}, "reaction_energy_eV": {"rev-vdW-DF2": -0.23, "r²SCAN+rVV10": -0.3, "optB88-vdW": -0.21, "RPBE": -0.4, "range": "0.19 eV, 67% of their mean size (0.09 eV without RPBE)", "signs": "agree"}, "rates": {"about": "By transition-state theory, at kT/h over the highest in free energy of the top and the two sides, with no tunnelling, diffusion or count of equivalent paths. Where two fragments meet, a constant is per site, and is to be multiplied by both coverages. The adsorbate's atoms vibrate harmonically on a rigid slab, with imaginary modes and those under 50 cm⁻¹ raised to that, which understates the entropy of what is loosely bound.", "°C": [200, 300, 400], "forward": {"rev-vdW-DF2_zero_point_change_to_the_top_eV": 0.03, "rev-vdW-DF2_prefactor_over_the_top_at_300_°C_per_s": "2.5e+12", "log10_rate_constant_per_s": {"rev-vdW-DF2": [5.6, 6.8, 7.6], "r²SCAN+rVV10": [5.4, 6.6, 7.5], "optB88-vdW": [5.6, 6.8, 7.7], "RPBE": [5.7, 6.9, 7.7], "range": [0.3, 0.3, 0.2], "range_without_RPBE": [0.2, 0.2, 0.2]}}, "backward": {"rev-vdW-DF2_zero_point_change_to_the_top_eV": 0.01, "rev-vdW-DF2_prefactor_over_the_top_at_300_°C_per_s": "2.1e+12", "log10_rate_constant_per_s": {"rev-vdW-DF2": [3.3, 4.9, 6.0], "r²SCAN+rVV10": [2.3, 4.1, 5.3], "optB88-vdW": [3.5, 5.1, 6.2], "RPBE": [1.6, 3.5, 4.8], "range": [1.9, 1.6, 1.4], "range_without_RPBE": [1.2, 1.0, 0.9]}}}, "in_rev-vdW-DF2": {"apart": {"Ir(CH2CHCH2)(CO)*": "Ir to 5 Ir; C to 1 Ir (×2)", "Ir(CH2CHCH2)*": "Ir to 5 Ir; C to 1 Ir", "CO*": "C to 1 Ir"}, "along_the_path": {"before": {"eV_against_the_top_on_the_structures_mesh": -0.07, "parting_Ir1–C10_Å": 2.08, "bonded": "Ir to 5 Ir; C to 1 Ir"}, "top": {"eV_against_the_top_on_the_structures_mesh": 0.0, "parting_Ir1–C10_Å": 2.38, "bonded": "Ir to 5 Ir; C to 1 Ir"}, "after": {"eV_against_the_top_on_the_structures_mesh": -0.34, "parting_Ir1–C10_Å": 3.32, "bonded": "Ir to 5 Ir; C to 1 Ir"}}, "at_the_top": {"bonds_to_the_slab_Å": {"Ir1–Ir(s)": [2.65, 2.66, 2.74, 2.76, 2.78], "C10–Ir(s)": [1.91]}, "own_bonds_Å": {"Ir1–C2": 2.19, "Ir1–C5": 2.15, "C2–C5": 1.43, "Ir1–C7": 2.2, "C5–C7": 1.42, "Ir1–C10": 2.38, "C10–O11": 1.17}, "bader_charge_e": -0.01, "bader_charges_e": {"Ir1": 0.23, "C2": -0.1, "C5": -0.07, "C7": -0.1, "C10": 0.84, "O11": -1.1}, "work_function_eV": {"clean": 5.53, "with_it": 5.23}, "d_band_centre_of_the_bonded_atoms_when_clean_eV": -2.1, "largest_move_of_a_slab_atom_Å": 0.12, "wavenumbers_cm-1": "180i 46 67 87 103 121 129 176 273 346 372 384 402 480 545 754 771 903 930 932 958 998 1165 1204 1365 1443 1453 1860 2992 3025 3083 3101 3120", "structure_Å": "Ir1 0.00 0.00 0.91; C2 0.28 1.27 2.67; H3 -0.62 1.72 3.10; H4 1.09 1.97 2.43; C5 0.60 -0.09 2.98; H6 -0.04 -0.70 3.62; C7 1.64 -0.67 2.21; H8 1.83 -1.74 2.26; H9 2.51 -0.06 1.93; C10 -2.14 -0.34 1.91; O11 -2.40 -0.13 3.04; Ir(s) 1.10 -0.83 -1.36; Ir(s) -1.04 0.92 -1.36; Ir(s) 1.41 1.74 -0.65; Ir(s) -2.50 -0.85 0.11; Ir(s) -0.35 -2.61 0.03"}}, "run_times": ["a search for a fragment's poses with the learned potential PET-MAD (83 atoms): 511 s on 16 vCPUs (AMD EPYC).", "a search for a step's saddles with the learned potential PET-MAD (83 atoms): 622 s on 16 vCPUs (AMD EPYC).", "rev-vdW-DF2 search for a saddle and its ends in our DFT code, with the learned potential PET-MAD choosing the steps (83 atoms): 721 s on 16 vCPUs (AMD EPYC).", "rev-vdW-DF2 relaxation of a slab in our DFT code (72 atoms): 37 s on 16 vCPUs (AMD EPYC).", "rev-vdW-DF2 single point on a slab in our DFT code, with a search for lower electronic states, 3 runs (72 to 83 atoms): 23 to 329 s each on 16 vCPUs (AMD EPYC).", "r²SCAN+rVV10 single point on a slab in our DFT code, with a search for lower electronic states, 2 runs (72 to 83 atoms): 120 to 188 s each on 16 vCPUs (AMD EPYC).", "optB88-vdW single point on a slab in our DFT code, with a search for lower electronic states, 2 runs (72 to 83 atoms): 48 to 58 s each on 16 vCPUs (AMD EPYC).", "RPBE single point on a slab in our DFT code, with a search for lower electronic states, 2 runs (72 to 83 atoms): 37 to 42 s each on 16 vCPUs (AMD EPYC).", "searches for saddles and their ends with a learned potential, and not DFT (83 atoms): 26 s on one shared H100.", "rev-vdW-DF2 force constants of an adsorbate by finite differences in our DFT code, 2 runs (83 atoms): 468 to 482 s each on 16 vCPUs (AMD EPYC)."]}